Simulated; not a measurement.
{"formula": "GdFe2Ge2", "space_group": "I4/mmm", "property": "magnetic ground state among collinear orders", "method": {"name": "r²SCAN", "program": "dft", "known_error": "On metals of V to Ni other than oxides and halides in our tests, it told rightly whether a magnet has a net moment or is an antiferromagnet in 82 of 96, made strong magnets' net moments 14% too large on average, and gave moments to 13 of 22 that have no magnetic order. Its competing phases and elements may have used one too. Put on one zero, their energies agreed within 0.13 meV per atom in nine of ten, but about one magnetic run in fifty ended in another state."}, "notes": ["The moments are spins alone, and a site's is that within a sphere whose radius is about 0.4 of its atom's shortest bond.", "Moments that are too large can reverse the polarisation's sign, as they do in iron.", "In our tests r²SCAN made most magnetic metals' net moments too large, a few by over half. A weak moment can be several times too large, and even a large one may not be real."], "caution": "Some of these results are doubtful; see the notes after them.", "structure": {"cell": {"a": 3.932, "c": 10.925}, "sites": [["Gd", "2a", 0, 0, 0], ["Fe", "4d", 0, 0.5, 0.25], ["Ge", "4e", 0, 0, 0.3844]], "relaxed_in": "r²SCAN", "starting_structure": "a calculated one from the Materials Project"}, "values": {"magnetic_order": "ferromagnetic", "kind_of_order_is_decided_in_this_method": false, "net_moment_μB_per_formula_unit": 12.36, "magnetisation_T": 1.71, "site_moments_μB": {"Gd": 7.07, "Fe": 2.73, "Ge": -0.08}, "spin_polarisation_at_fermi_level_percent": -5, "list_of_orders": [{"order": "parallel spins", "energy_meV_per_magnetic_atom": 0}, {"order": "Fe opposed to Gd (spins opposed in none of the Fe–Fe pairs at 2.78 Å, none at 5.46 Å and all of the Fe–Gd pairs at 3.37 Å)", "energy_meV_per_magnetic_atom": 4.5}, {"order": "spins opposed in none of the Fe–Fe pairs at 2.78 Å, all at 5.46 Å and half of the Fe–Gd pairs at 3.37 Å", "energy_meV_per_magnetic_atom": 22}, {"order": "spins opposed in all of the Fe–Fe pairs at 2.78 Å, none at 5.46 Å and half of the Fe–Gd pairs at 3.37 Å", "energy_meV_per_magnetic_atom": 147}]}, "measured": ["The measured magnetic order of its Gd atoms is antiferromagnetic, down to 1.8 K, by magnetisation and heat capacity, on a single crystal (Avila et al., arXiv:cond-mat/0305173, 2003).", "A real order can be non-collinear, or repeat over a longer distance than any of the few arrangements that are calculated."], "ground_state": {"method": "r²SCAN", "program": "dft", "energy_above_hull_meV_per_atom": 0}, "notes_on_the_results": {"notes": ["By their coarse meshes of k-points, the list's energies can be several meV off.", "The polarisation is averaged over about 0.1 eV, and is negative since it favours the minority spin.", "The magnetic order is undecided, since the lowest states are too close to rank with confidence. One of them has a net moment of 1.8 μB per formula unit, and the values are for another.", "This is the lowest state found from nine collinear starts. The list's distances and energies, per Gd or Fe atom, are from rougher runs with fewer k-points, on the structure relaxed from parallel spins. With the two compared states relaxed and with the full k-points, the best other state lies 3.2 meV per Gd or Fe atom higher. The list leaves out further states, from +101 up."]}}